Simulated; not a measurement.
{"reaction": "Zr(OEt)4 → ZrH(OEt)3 + MeCHO", "what": "β-Hydride elimination from OEt in tetraethoxozirconium, in the gas", "ligands": {"OEt": "ethoxo"}, "about": "Each species is calculated as one uncharged molecule in vacuum, in its lowest form found, whatever its form in a real solid, liquid or vapour. Molecules are chosen to fill series, and some have never been made.", "series": ["β-Hydride elimination from OEt in M(OEt)4, in the gas", "β-Hydride elimination from X in ZrX4, in the gas", "β-Hydride elimination from OEt in Zr(OEt)Z3, in the gas"], "method": {"program": "The DFT code, in Gaussian basis sets, with all electrons and scalar relativity (X2C).", "structures": "Shapes, conformers and spins were searched with the learned potential OrbMol-v2. The lowest few of each spin were then relaxed in PBE0-D3(BJ), which also gave the harmonic vibrations. That used x2c-TZVPPall on C and H, and the energies' basis on other atoms.", "energies": "Single points on those structures, each with a search for lower electronic states, in x2c-TZVPPall (quadruple zeta from K on) with added diffuse functions, and with no counterpoise correction. Open shells are unrestricted, and so is a singlet where that lowers it. Each species has the spin that is lowest in ωB97M-V, which is the main method. ωB97M(2) is a double hybrid.", "CCSD(T)": "On restricted Hartree–Fock orbitals, in x2c-TZVPPall, plus MP2's change on going to x2c-QZVPPall with added diffuse functions. Hf to Hg instead have cc-pwCVTZ-PP and cc-pwCVQZ-PP, with core potentials. The valence is correlated, with any shells just under it, and the rest is frozen. It isn't extrapolated to a complete basis.", "thermal_terms": "An ideal gas at 1 bar, of rigid rotors with PBE0-D3(BJ)'s unscaled harmonic vibrations. The entropy of modes under about 100 cm⁻¹ is damped by Grimme's formula. Only one conformer counts, so entropies and free energies of floppy molecules are rough. All the methods share these terms, and the spin–orbit shift.", "charges_and_bond_orders": "Intrinsic charges and spin populations come from the DFT code's own form of intrinsic atomic orbitals, and bond orders are Wiberg–Mayer indices in similar orbitals.", "spin_orbit_coupling": "Its shift is that of self-consistent two-component PBE0, in a triple-zeta basis with spin–orbit core potentials on heavy atoms. A light degenerate radical has its first-order lowering instead, and a free F, Cl or Br atom has its hydride's shift plus that lowering (an atom's from the DFT code's built-in PBE atom)."}, "check_against_measurements": "This kind of step is unchecked, as the check had no such case. On 16 measured enthalpies of reductive elimination (of H2, CH4, SiH4 or a halogen, mostly from groups 13 and 14), ωB97M-V is off by a mean of 11 kJ/mol (3.7%), and passes the marks that were set beforehand.", "check_of_the_search": "Of 139 random reactions that were searched again, with 2.5 times the effort and other random starts, 0 of 263 species and 2 of 32 saddles came out over 4 kJ/mol lower. The largest fall in a barrier was 41 kJ/mol (13%). The reaction enthalpies moved by a mean of 0.1 kJ/mol (0.04%). That leaves out 1 whose repeat hadn't ended.", "products_less_reactants": {"enthalpy_at_298_K_kJ_per_mol": {"ωB97M-V": 225.9, "PBE0-D3(BJ)": 233.2, "r²SCAN-D4": 231.1, "ωB97M(2)": 228.7, "CCSD(T)": 230.8}, "agreement": "The 5 values agree on its sign. They span 7 kJ/mol, or 3% of ωB97M-V's.", "its_parts_kJ_per_mol": {"ωB97M-V electronic energy": 246.9, "spin–orbit shift": -0.1, "PBE0-D3(BJ) zero-point energy": -21.1, "heating to 298 K": 0.1}, "PBE0-D3(BJ)_entropy_at_298_K_J_per_mol_K": 185, "ωB97M-V_Gibbs_energy_at_1_bar_kJ_per_mol": {"298 K": 171, "500 K": 130, "700 K": 89}, "D3(BJ)_dispersion's_part_of_PBE0's_value_kJ_per_mol": 8.7}, "barrier": {"path": "One step, in the reactant's spin, in which a hydrogen moves from the ligand's β carbon to the centre, through a four-membered ring. No other mechanism was searched, and one may be faster.", "no_result": "In 32 tries the learned potential OrbMol-v2 found no saddle point that joins these reactants and products. That doesn't show that there is none."}, "species": [{"species": "Zr(OEt)4", "name": "tetraethoxozirconium", "formula": "C8H20O4Zr", "spin": "singlet", "starts_relaxed": {"by the learned potential": 48, "by DFT, until clearly higher": 2}, "in_PBE0-D3(BJ)": {"bonds_to_the_centre": [{"ligand": "OEt", "count": 4, "distances_Å": {"Zr–O": 1.926}, "bond_order": 0.95, "relaxed_force_constant_N_per_m": 368, "ligand's_intrinsic_charge_e": -0.4}], "angles_degrees": {"O–Zr–O": [109, 110]}, "centre's_charge_e": {"intrinsic": 1.6, "Bader": 2.65}, "dipole_moment_D": 0.06, "highest_filled_level_eV": -7.4, "orbital_gap_eV": 7.14, "zero_point_energy_kJ_per_mol": 734.0, "entropy_at_298_K_J_per_mol_K": 624, "strongest_harmonic_infrared_bands_[cm⁻¹,km/mol]": [[536, 164], [546, 189], [1201, 2198], [3003, 368], [3126, 266]], "atoms_Å": "Zr 0.000 0.000 0.000; C -3.234 1.405 -1.991; C -1.770 1.724 -2.206; O -0.959 1.030 -1.315; H -3.857 1.956 -2.699; H -3.418 0.337 -2.128; H -3.540 1.676 -0.979; H -1.480 1.468 -3.233; H -1.602 2.801 -2.085; C 3.617 -1.655 -0.753; C 2.294 -1.900 -1.446; O 1.275 -1.139 -0.887; H 3.550 -1.917 0.305; H 3.899 -0.603 -0.826; H 4.408 -2.257 -1.207; H 2.030 -2.963 -1.380; H 2.382 -1.659 -2.513; C 3.195 1.831 1.665; C 1.727 2.000 1.995; O 0.928 1.191 1.197; H 3.505 0.795 1.814; H 3.387 2.098 0.624; H 3.809 2.470 2.304; H 1.432 3.048 1.857; H 1.551 1.754 3.050; C -3.525 -1.793 0.758; C -2.260 -1.822 1.590; O -1.243 -1.082 0.999; H -3.879 -0.768 0.635; H -3.340 -2.212 -0.233; H -4.314 -2.377 1.237; H -2.463 -1.422 2.592; H -1.923 -2.858 1.722"}}, {"species": "ZrH(OEt)3", "name": "triethoxohydridozirconium", "formula": "C6H16O3Zr", "spin": "singlet", "starts_relaxed": {"by the learned potential": 48, "by DFT, until clearly higher": 3}, "in_PBE0-D3(BJ)": {"bonds_to_the_centre": [{"ligand": "H", "count": 1, "distances_Å": {"Zr–H": 1.877}, "bond_order": 0.83, "relaxed_force_constant_N_per_m": 150, "ligand's_intrinsic_charge_e": -0.36}, {"ligand": "OEt", "count": 3, "distances_Å": {"Zr–O": 1.913}, "bond_order": 1.02, "relaxed_force_constant_N_per_m": 378, "ligand's_intrinsic_charge_e": -0.36}], "angles_degrees": {"H–Zr–O": [107], "O–Zr–O": [112]}, "centre's_charge_e": {"intrinsic": 1.45, "Bader": 2.5}, "dipole_moment_D": 3.38, "highest_filled_level_eV": -7.28, "orbital_gap_eV": 6.95, "zero_point_energy_kJ_per_mol": 567.2, "entropy_at_298_K_J_per_mol_K": 546, "strongest_harmonic_infrared_bands_[cm⁻¹,km/mol]": [[579, 404], [1191, 1216], [1241, 236], [1627, 415], [3016, 240]], "atoms_Å": "Zr 0.000 0.000 0.000; H 1.749 0.462 -0.500; C -2.627 -2.567 -1.434; C -1.150 -2.528 -1.759; O -0.508 -1.483 -1.097; H -3.109 -1.632 -1.727; H -2.781 -2.713 -0.362; H -3.116 -3.387 -1.964; H -1.005 -2.406 -2.839; H -0.676 -3.475 -1.475; C -3.293 1.837 -1.235; C -2.101 2.470 -0.552; O -1.085 1.543 -0.327; H -3.001 1.408 -2.195; H -3.714 1.041 -0.616; H -4.074 2.580 -1.413; H -2.405 2.911 0.405; H -1.703 3.284 -1.168; C -1.046 -2.159 3.151; C -0.150 -0.939 3.148; O 0.068 -0.466 1.856; H -2.023 -1.920 2.724; H -0.601 -2.963 2.561; H -1.197 -2.522 4.170; H -0.598 -0.142 3.753; H 0.817 -1.183 3.601"}}, {"species": "MeCHO", "name": "acetaldehyde", "formula": "C2H4O", "smiles": "CC=O", "spin": "singlet"}], "run_times": ["search over shapes, conformers and spins, with the learned potential OrbMol-v2, 3 runs (7 to 33 atoms): 18 to 376 s each on 4 vCPUs (AMD EPYC).", "PBE0-D3(BJ) relaxations and vibrations, in the DFT code, 2 runs (26 to 33 atoms): 525 to 531 s each on 16 vCPUs (AMD EPYC).", "single points in four functionals, with PBE0's charges and bond orders, in the DFT code, 2 runs (26 to 33 atoms): 140 to 228 s each on 16 vCPUs (AMD EPYC).", "PBE0-D3(BJ) relaxations and vibrations, in the DFT code (7 atoms): 23 s on 4 vCPUs (AMD EPYC).", "single points in four functionals, with PBE0's charges and bond orders, in the DFT code (7 atoms): 18 s on 4 vCPUs (AMD EPYC).", "PBE0 single points without and with spin–orbit coupling, in the DFT code (33 atoms): 30 s on 16 vCPUs (AMD EPYC).", "CCSD(T) in a triple-zeta basis, and MP2 in a quadruple-zeta one, in the DFT code, 2 runs (26 to 33 atoms): 34 to 59 s each on one H200.", "PBE0 single points without and with spin–orbit coupling, in the DFT code (26 atoms): 24 s on 8 vCPUs (AMD EPYC).", "PBE0 single points without and with spin–orbit coupling, in the DFT code (7 atoms): 4 s on 4 vCPUs (AMD EPYC).", "CCSD(T) in a triple-zeta basis, and MP2 in a quadruple-zeta one, in the DFT code (7 atoms): 10 s on 4 vCPUs (AMD EPYC).", "search for the saddle point, with the learned potential OrbMol-v2 (33 atoms): 1,063 s on 4 vCPUs (AMD EPYC)."]}